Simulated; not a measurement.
{"formula": "AlRh2O6", "space_group": "P4_2/mnm", "property": "altermagnetism and spin splitting", "method": {"name": "r²SCAN", "program": "dft", "known_error": "Its classing of a given order agreed with a second analysis for all 137 antiferromagnets in our tests, so it is as sure as the calculated order and structure."}, "notes": ["These values belong to the calculated collinear order, which may well not be the real one, and another order would have others.", "The remaining notes are on the crystal's structure and ground state.", "Without a U, r²SCAN can turn an insulating oxide or halide with moments into a metal.", "r²SCAN can give a metal moments that are too large, or that the real one lacks, and can choose the wrong order."], "caution": "Some of these results are doubtful; see the notes after them.", "values": {"is_altermagnet": false, "largest_spin_moment_within_a_sphere_μB": 0.3, "best_other_order_less_best_altermagnet_meV_per_magnetic_atom": -0.3}, "structure": {"cell": {"a": 4.442, "c": 9}, "sites": [["Al", "2a", 0, 0, 0], ["Rh", "4e", 0, 0, 0.3318], ["O", "4f", 0.3001, 0.3001, 0], ["O", "8j", 0.3068, 0.3068, 0.3387]], "relaxed_in": "r²SCAN", "starting_structure": "a calculated one from the Alexandria database"}, "ground_state": {"method": "r²SCAN", "program": "dft", "energy_above_hull_meV_per_atom": 41, "magnetic_order": "antiferromagnetic"}, "notes_on_the_results": {"notes": ["In the calculated order, spins are parallel out to 3.03 Å, and opposed in half of the Rh–Rh pairs at 3.47 Å and in all at 4.44 Å. The real crystal's pattern can be another.", "It isn't an altermagnet, since a translation takes one spin's atoms to the other's, which makes the two spins' bands the same at every k-point. Of the orders that were searched, the best altermagnet lies within 4 meV per Rh of it, which is too close to rank. That compares the best order of each sort on the structure and k-points of the search's rougher runs, and so leaves out what each gains by relaxing."]}}